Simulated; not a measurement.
{"series": "The step along [010] between (100) terraces, on the (901) faces of bcc crystals", "what_changes": "the crystal", "about": "These values are gathered from the members' own records, and the series may have further members that aren't given here. A pair of members is compared in the methods that have both. The methods disagree on it if two put it in opposite orders, each by more than any stated margin, and it's otherwise too close to tell if one is within that margin. Signs are counted likewise. A percentage is null where the mean size is within the margin. Agreement between methods doesn't show that they're right.", "quantities": [{"quantity": "the step's energy, in meV/Å", "methods_and_checks": ["Single points in VASP on PBEsol's structures, each stretched to the method's own bulk lattice, at 0 K and with no reconstruction. The slabs are about 18 Å thick, with 0.3 eV of smearing. The method missed our check against 13 measured step energies: r²SCAN+rVV10 was within 20% on Cu, Ag, Pt and Pb, but far off on TiN(111) and Nb(110). Its dipoles were 28% and 76% under two measured ones."], "members": [{"member": "Mo", "note": "A numerical check moves PBEsol's 22 meV by 39 meV, so the values may be off by about as much. The thinner slab moves PBEsol's dipole of 0.020 debye by 0.017, so the dipoles are only rough.", "r²SCAN+rVV10": -1.8, "PBEsol": 7.2, "RPBE": -1.9, "LDA": 9.3}, {"member": "W", "note": "A numerical check moves PBEsol's -61 meV by 33 meV, so the values may be off by about as much. The thinner slab moves PBEsol's dipole of 0.041 debye by 0.014, so the dipoles are only rough. The energy is negative in r²SCAN+rVV10, PBEsol, RPBE and LDA, by which the unreconstructed terrace may be unstable against forming steps.", "r²SCAN+rVV10": -38.0, "PBEsol": -19.4, "RPBE": -32.2, "LDA": -14.5}], "agreement": {"margin": 3.0, "all methods": {"on_each_member's_sign": {"agree": 1, "disagree": 0, "too_close_to_tell": 1}, "on_each_pair's_order": {"agree": 1, "disagree": 0}}, "PBEsol against r²SCAN+rVV10": {"on_each_member's_sign": {"agree": 1, "disagree": 0, "too_close_to_tell": 1}, "on_each_pair's_order": {"agree": 1, "disagree": 0}, "mean_difference": 13.8, "mean_absolute_difference_as_percent_of_the_mean_size": 69.3, "mean_absolute_difference_in_changes_between_members_as_percent_of_their_mean_size": 26.5}, "RPBE against r²SCAN+rVV10": {"on_each_member's_sign": {"agree": 1, "disagree": 0, "too_close_to_tell": 1}, "on_each_pair's_order": {"agree": 1, "disagree": 0}, "mean_difference": 2.85, "mean_absolute_difference_as_percent_of_the_mean_size": 14.8, "mean_absolute_difference_in_changes_between_members_as_percent_of_their_mean_size": 16.3}, "LDA against r²SCAN+rVV10": {"on_each_member's_sign": {"agree": 1, "disagree": 0, "too_close_to_tell": 1}, "on_each_pair's_order": {"agree": 1, "disagree": 0}, "mean_difference": 17.3, "mean_absolute_difference_as_percent_of_the_mean_size": 86.9, "mean_absolute_difference_in_changes_between_members_as_percent_of_their_mean_size": 34.3}}}, {"quantity": "the step's dipole, in debye for each period", "methods_and_checks": ["Single points in VASP on PBEsol's structures, each stretched to the method's own bulk lattice, at 0 K and with no reconstruction. The slabs are about 18 Å thick, with 0.3 eV of smearing. The method missed our check against 13 measured step energies: r²SCAN+rVV10 was within 20% on Cu, Ag, Pt and Pb, but far off on TiN(111) and Nb(110). Its dipoles were 28% and 76% under two measured ones."], "members": [{"member": "Mo", "note": "A numerical check moves PBEsol's 22 meV by 39 meV, so the values may be off by about as much. The thinner slab moves PBEsol's dipole of 0.020 debye by 0.017, so the dipoles are only rough.", "r²SCAN+rVV10": 0.002, "PBEsol": 0.02, "RPBE": 0.0, "LDA": 0.027}, {"member": "W", "note": "A numerical check moves PBEsol's -61 meV by 33 meV, so the values may be off by about as much. The thinner slab moves PBEsol's dipole of 0.041 debye by 0.014, so the dipoles are only rough. The energy is negative in r²SCAN+rVV10, PBEsol, RPBE and LDA, by which the unreconstructed terrace may be unstable against forming steps.", "r²SCAN+rVV10": 0.042, "PBEsol": 0.041, "RPBE": 0.032, "LDA": 0.038}], "agreement": {"margin": 0.02, "all methods": {"on_each_member's_sign": {"agree": 1, "disagree": 0, "too_close_to_tell": 1}, "on_each_pair's_order": {"agree": 0, "disagree": 0, "too_close_to_tell": 1}}, "PBEsol against r²SCAN+rVV10": {"on_each_member's_sign": {"agree": 1, "disagree": 0, "too_close_to_tell": 1}, "on_each_pair's_order": {"agree": 1, "disagree": 0}, "mean_difference": 0.0085, "mean_absolute_difference_as_percent_of_the_mean_size": 43.2, "mean_absolute_difference_in_changes_between_members_as_percent_of_their_mean_size": 47.5}, "RPBE against r²SCAN+rVV10": {"on_each_member's_sign": {"agree": 1, "disagree": 0, "too_close_to_tell": 1}, "on_each_pair's_order": {"agree": 1, "disagree": 0}, "mean_difference": -0.006, "mean_absolute_difference_as_percent_of_the_mean_size": 27.3, "mean_absolute_difference_in_changes_between_members_as_percent_of_their_mean_size": 20.0}, "LDA against r²SCAN+rVV10": {"on_each_member's_sign": {"agree": 1, "disagree": 0, "too_close_to_tell": 1}, "on_each_pair's_order": {"agree": 0, "disagree": 0, "too_close_to_tell": 1}, "mean_difference": 0.0105, "mean_absolute_difference_as_percent_of_the_mean_size": 65.9, "mean_absolute_difference_in_changes_between_members_as_percent_of_their_mean_size": 72.5}}}]}